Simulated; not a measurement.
{"formula": "K2FeBr4", "space_group": "P-1", "property": "band gap", "method": {"name": "HSE06, without phonons or spin–orbit coupling", "program": "dft", "known_error": "In our tests on 44 magnetic insulators of 3d metals, HSE06 missed the measured gap, mostly an edge of absorption, by 0.7 eV on average, and was usually too wide."}, "notes": ["Whether the gap is direct is judged in the zone of the magnetic cell, which is twice as large as the crystal's primitive cell and folds its bands.", "Excitations within a partly filled d shell can absorb light far below this gap.", "The remaining notes are on the crystal's structure and ground state.", "r²SCAN+U+rVV10 can choose the wrong magnetic order, or give one to a crystal that really has none.", "With a U, an order of the d orbitals can distort a crystal far more than it really does."], "values": {"band_gap_eV": 3.62, "gap_type": "direct", "least_direct_gap_eV": 3.62, "sizes_of_the_largest_moments_within_atomic_spheres_μB": {"Fe": 3.53}}, "structure": {"cell": {"a": 7.269, "b": 7.391, "c": 8.939, "alpha": 89.46, "beta": 71.49, "gamma": 89.14}, "sites": [["K", "2i", 0.2169, 0.2278, 0.446], ["K", "2i", 0.2576, 0.2667, 0.9351], ["Fe", "2i", 0.2319, 0.7489, 0.6971], ["Br", "2i", 0.002, 0.4963, 0.7448], ["Br", "2i", 0.0017, 0.9961, 0.2285], ["Br", "2i", 0.4099, 0.763, 0.4146], ["Br", "2i", 0.4185, 0.7349, 0.8805]], "relaxed_in": "r²SCAN+U+rVV10 (U = 2.5 eV on Fe)", "starting_structure": "a calculated one from the Alexandria database"}, "ground_state": {"method": "r²SCAN+U+rVV10", "program": "dft", "energy_above_hull_meV_per_atom": 29, "band_gap_eV": 2.93, "magnetic_order": "antiferromagnetic"}, "notes_on_the_results": {"notes": ["The remaining notes are on the crystal's structure and ground state.", "The crystal's relaxation began in space group P2_1/m with 14 atoms in the primitive cell, and didn't keep that symmetry."]}, "run_times": {"this_property": ["HSE06 single point with band energies (28 atoms, 8 k-points, bands at 4 k-points, spin-polarised): 81 s on 32 vCPUs (Intel Xeon)."]}}